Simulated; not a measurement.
{"formula": "Y6Ge2BiSe3", "space_group": "C2/m", "property": "relaxed structure and formation energy", "method": {"name": "r²SCAN+rVV10", "program": "dft"}, "notes": ["A learned potential took the relaxation's first steps, and DFT finished it. No distortion of lower symmetry was looked for, except any that an order of spins or orbitals brings, so the crystal may be unstable against one.", "The values with spin–orbit coupling rest on a further run, with no atom moved. All the others leave it out.", "The hull is built from a list of measured and predicted phases of these elements, in the same method. Most of those were relaxed by a learned potential and then loosely by DFT, which in a few left the potential's cell as it was.", "In our tests the cohesive energies of 22 transition metals missed by 0.4 eV per atom on average, and a compound carries its elements' errors in proportion.", "Without spin–orbit coupling, which lowers free atoms of Tl, Pb, Bi and Po, the cohesive energy is too high.", "The states at the Fermi level are averaged over about 0.1 eV.", "A label such as Y1 counts that element's sites, in the structure's order.", "The formation energy is relative to hcp Y (ferromagnetic in r²SCAN+rVV10, unlike the real metal; the moments lower that metal by about 40 meV per Y atom), diamond Ge, rhombohedral Bi and trigonal Se.", "Our list of phases has no other structure of this formula, so none was compared."], "values": {"formation_energy_eV_per_atom": -1.629, "energy_above_hull_meV_per_atom": 37, "cohesive_energy_eV_per_atom": 5.37, "band_gap_eV": 0.0, "states_at_fermi_level_per_eV_per_atom": 0.19, "unenhanced_sommerfeld_coefficient_mJ_per_K2_per_mol_of_atoms": 0.44, "density_g_per_cm3": 6.05, "volume_Å3_per_atom": 25.73, "magnetic_order": "none", "formation_energy_with_spin_orbit_eV_per_atom": -1.626, "band_gap_with_spin_orbit_eV": 0.0, "states_at_fermi_level_with_spin_orbit_per_eV_per_atom": 0.19, "dimensions_of_bonding": 3, "is_polar": false, "nearest_neighbours_Å": {"Y–Ge": 2.85, "Y–Se": 2.89, "Y–Bi": 3.02}, "neighbours": {"Y1": "3 Ge (1 at 2.87 and 2 at 2.89 Å) and 3 Se (2 at 3.02 and 1 at 3.03 Å)", "Y2": "2 Ge at 2.87 Å, 3 Se (1 at 2.90 and 2 at 3.04 Å) and 1 Bi at 3.05 Å", "Y3": "1 Ge at 2.85 Å, 3 Se (2 at 2.89 and 1 at 3.03 Å) and 2 Bi at 3.02 Å", "Ge": "6 Y (1 at 2.85, 3 at 2.87 and 2 at 2.89 Å) [octahedron]", "Bi": "6 Y (4 at 3.02 and 2 at 3.05 Å) [octahedron, angles 86 to 94°]", "Se1": "6 Y (4 at 2.89 and 2 at 3.03 Å) [SeY₆ octahedron, angles 87 to 93°]", "Se2": "6 Y at 2.90 to 3.04 Å [SeY₆ octahedron, angles 86 to 94°]"}, "shortest_distances_of_other_pairs_Å": {"Y–Y": 3.97}, "lowest_mixture_of_other_formulas": [{"formula": "Y3GeSe2", "space_group": "Immm", "share_of_atoms": 0.5, "formation_energy_eV_per_atom": -1.843, "structure_is_from": "OQMD"}, {"formula": "Y2GeSe", "space_group": "I4_1/amd", "share_of_atoms": 0.333, "formation_energy_eV_per_atom": -1.663, "structure_is_by_analogy": true}, {"formula": "YBi", "space_group": "Fm-3m", "share_of_atoms": 0.167, "formation_energy_eV_per_atom": -1.141, "structure_is_from": "the Materials Project"}], "energy_above_that_mixture_meV_per_atom": 37}, "structure": {"cell": {"a": 18.166, "b": 4.168, "c": 8.364, "beta": 102.85}, "sites": [["Y", "4i", 0.1711, 0, 0.5761], ["Y", "4i", 0.1718, 0, 0.1014], ["Y", "4i", 0.4935, 0, 0.7362], ["Ge", "4i", 0.3328, 0, 0.6649], ["Bi", "2a", 0, 0, 0], ["Se", "2c", 0, 0, 0.5], ["Se", "4i", 0.3357, 0, 0.1663]], "relaxed_in": "r²SCAN+rVV10", "before_relaxation": {"source": "a calculated one from the Alexandria database", "space_group": "C2/m", "cell": {"a": 18.256, "b": 4.194, "c": 8.421, "beta": 102.73}, "sites": [["Y", "4i", 0.1708, 0, 0.5769], ["Y", "4i", 0.1724, 0, 0.102], ["Y", "4i", 0.4936, 0, 0.7349], ["Ge", "4i", 0.3326, 0, 0.6642], ["Bi", "2a", 0, 0, 0], ["Se", "2c", 0, 0, 0.5], ["Se", "4i", 0.3358, 0, 0.1658]]}}, "notes_on_the_results": {"notes": ["Through its 3 Se, each Y shares edges with 3 Y, and corners with 9 Y (Y–Se–Y 86 to 180°). That count leaves out Ge and Bi.", "No lower state came from starting with parallel spins."], "on_the_method": {"known_error": "On compounds with a large volume per atom in our tests, it missed measured formation enthalpies by 0.06 eV per atom and volumes by 1.7% on average. Its competing phases and elements may have used any of our builds. Put on one zero, their energies agreed within 0.13 meV per atom in nine of ten, but about one magnetic run in fifty ended in another state."}}, "run_times": {"relaxation_and_ground_state": ["The learned potential PET-MAD, first guess at the structure, which DFT may not use (12 atoms): 11 s on 4 vCPUs (AMD EPYC).", "r²SCAN+rVV10 single point (12 atoms, 36 k-points, spin-polarised): 16 s on 4 vCPUs (AMD EPYC).", "r²SCAN+rVV10 single point, 4 runs (12 atoms): from 5 s (120 k-points, light settings) to 8 s (120 k-points, spin-polarised, light settings) on 16 vCPUs (AMD EPYC), summing to 27 s.", "r²SCAN+rVV10 relaxation (12 atoms, 144 k-points, 5 steps): 9 s on 16 vCPUs (AMD EPYC).", "r²SCAN+rVV10 single point with band energies (12 atoms, 160 k-points, bands at 225 k-points): 17 s on 16 vCPUs (AMD EPYC).", "r²SCAN+rVV10 single point with density of states (12 atoms, 80 k-points, 640-point k-mesh for the density of states): 13 s on 16 vCPUs (AMD EPYC).", "r²SCAN+rVV10+SOC single point with density of states (12 atoms, 80 k-points, 640-point k-mesh for the density of states): 36 s on 16 vCPUs (AMD EPYC).", "Together these used 29 vCPU-minutes."]}}